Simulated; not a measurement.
{"formula": "Sr3ZnIn", "space_group": "Cmcm", "property": "plasma frequency and Fermi velocity", "method": {"name": "r²SCAN", "program": "The DFT code and BoltzTraP2 26.3.1", "known_error": "In our tests on 28 metals, its plasma frequencies missed the measured ones by 13% in the median and were mostly too high, most of all in the magnets Fe and FeSn, at 1.7 and 2.6 times the measured."}, "notes": ["BoltzTraP2 interpolated the bands from 13493 irreducible k-points. The sums over the Fermi surface are at 300 K, without spin–orbit coupling. The plasma frequency is Drude's, unscreened. All electrons are taken to have one mean free path λ, which isn't calculated. Correlations that make electrons heavier are left out."], "values": {"plasma_frequency_eV": 2.48, "rms_fermi_velocity_1e5_m_per_s": 3.58, "resistivity_times_mean_free_path_1e-16_ohm_m2": 32.5, "lowest_plasma_frequency_eV": 2.3, "highest_plasma_frequency_eV": 2.74, "resistivity_times_mean_free_path_along_best_axis_1e-16_ohm_m2": 29.2, "resistivity_times_mean_free_path_along_worst_axis_1e-16_ohm_m2": 36.6}, "structure": {"cell": {"a": 5.713, "b": 22.281, "c": 5.712}, "sites": [["Sr", "4c", 0, 0.0764, 0.25], ["Sr", "4c", 0, 0.2494, 0.25], ["Sr", "4c", 0, 0.4222, 0.25], ["Zn", "4c", 0, 0.6605, 0.25], ["In", "4c", 0, 0.8397, 0.25]], "relaxed_in": "r²SCAN", "starting_structure": "a calculated one from the Alexandria database"}, "ground_state": {"method": "r²SCAN", "program": "dft", "energy_above_hull_meV_per_atom": 40, "magnetic_order": "none"}, "notes_on_the_results": {"notes": ["The plasma frequency is 2.74 eV along b, 2.35 along c and 2.30 along a, with a root mean square of 2.48. On their own k-mesh, these sums have 0.66 states per eV and atom at the Fermi level.", "The resistivity times λ is 29.2 × 10⁻¹⁶ Ω m² along b, 32.5 along c and 36.6 along a, with a harmonic mean of 32.5."]}, "run_times": {"this_property": ["r²SCAN single point with band energies, 20 runs (10 atoms, 128 k-points): from 12 s (bands at 48 k-points) to 1.9 min (bands at 2,249 k-points) on 16 vCPUs (AMD EPYC), summing to 17 min.", "BoltzTraP2, band interpolation and Boltzmann transport, 5 runs (10 atoms, 9 bands): from 3 s (48 irreducible k-points) to 20 s (1,833 irreducible k-points) on 4 vCPUs (Intel Xeon), summing to 36 s.", "BoltzTraP2, band interpolation and Boltzmann transport, 2 runs (10 atoms, 9 bands): 92 s (4,968 irreducible k-points) and 10 min (13,493 irreducible k-points) on 32 vCPUs (AMD EPYC).", "Together these used 11 vCPU-hours."]}}